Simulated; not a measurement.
{"series": "The residual resistivity of Mo (bcc) with Al on sites of Mo", "what_changes": "their number", "about": "These values are gathered from the members' own records, and the series may have further members that aren't given here. A pair of members is compared in the methods that have both. The methods disagree on it if two put it in opposite orders, each by more than any stated margin, and it's otherwise too close to tell if one is within that margin. Signs are counted likewise. A percentage is null where the mean size is within the margin. Agreement between methods doesn't show that they're right.", "quantities": [{"quantity": "the residual resistivity, in µΩ·cm", "methods_and_checks": ["The Kubo–Greenwood formula on plane-wave DFT in VASP, with our own extrapolation from an added scattering rate η to none, in three random supercells of about 200 sites, with their atoms at rest after relaxations by a learned potential and then PBEsol. The cells' scatter leaves a value unsure by several per cent or more, in all the methods alike, so close members' order is unsure. We didn't calculate whether a crystal would hold so much disorder. We compared about 680 of our results with about 3 defects for each 100 sites, in PBEsol, with the dilute limit by another method and program, which they needn't match exactly. In hosts with ample carriers, about 530 defects with no spin gave a median of 0.99 times that limit, with four fifths between 0.78 and 1.22 times, and all between 0.3 and 2.5. Another 70 weak scatterers, whose limit is under 5 µΩ·cm, gave 0.8 to 2.3 times, and 34 that were run with spin 0.2 to 1.9. In semimetals and other hosts with few carriers, 46 gave 0.1 to 3.3 times. That leaves out the cases that we call unresolved and ten whose guests lay in another place, and no larger amount was compared. The functionals share these errors, so their spread is no bound on them. This method narrowly passed its lab check on crystals. r²SCAN (or PBEsol, for three with moments) was off by a factor of 1.32 on average, where our limit for passing is 1.35, against the measured residual resistivities of 21 crystals with 2 to 26% of vacancies or solutes. It gave 0.6 to 1.3 times the measured value, but 3.5 times for one nitride whose perfect crystal is unstable. It put in the right order all ten pairs that differ only in amount, and whose measured values differ by over 20%. None had interstitials or exchanged atoms, and none was of NiAl, TiN, Ru, Mo, Rh or Ir."], "members": [{"member": "3.0 for each 100 of all its sites", "r²SCAN": 17.8, "PBEsol": 17.5, "LDA": 17.4}, {"member": "6.0 for each 100 of all its sites", "r²SCAN": 40.1, "PBEsol": 37.5, "LDA": 36.8}, {"member": "12.0 for each 100 of all its sites", "r²SCAN": 80.7, "PBEsol": 78.1, "LDA": 77.3}], "agreement": {"margin": 2.0, "all methods": {"on_each_member's_sign": {"agree": 3, "disagree": 0}, "on_each_pair's_order": {"agree": 3, "disagree": 0}}, "PBEsol against r²SCAN": {"on_each_member's_sign": {"agree": 3, "disagree": 0}, "on_each_pair's_order": {"agree": 3, "disagree": 0}, "mean_difference": -1.83, "mean_absolute_difference_as_percent_of_the_mean_size": 4.0, "mean_absolute_difference_in_changes_between_members_as_percent_of_their_mean_size": 3.7}, "LDA against r²SCAN": {"on_each_member's_sign": {"agree": 3, "disagree": 0}, "on_each_pair's_order": {"agree": 3, "disagree": 0}, "mean_difference": -2.37, "mean_absolute_difference_as_percent_of_the_mean_size": 5.1, "mean_absolute_difference_in_changes_between_members_as_percent_of_their_mean_size": 4.8}}}]}